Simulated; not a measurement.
{"formula": "K17Fe5O16", "space_group": "Cm", "property": "surface energy and band edges", "of": {"face": "(0 0 1)", "terminations": ["3 O, with 2 K at 0.46 Å beneath it as cut", "2 O, with 2 K at 0.39 Å beneath it as cut"]}, "method": {"name": "r²SCAN+U (U = 2.5 eV on Fe) on a slab", "program": "dft"}, "notes": ["The cut breaks 16.7 K–O (2.61 to 2.78 Å) bonds per nm², for the two new faces together.", "The slab's two sides differ, so its energy and stress are their means, and any pair of numbers is in the order of the terminations.", "With a U, the d or f electrons at a face may have several states, and no other was sought.", "The slab is bare and stoichiometric. A learned potential (PET-OMat) chose its cut.", "The remaining notes are on the crystal's structure and ground state.", "In our tests on oxides, the gap in r²SCAN with a U missed measured ones by 0.5 eV on average, and was about as often too wide as too narrow.", "r²SCAN+U can choose the wrong magnetic order, or give one to a crystal that really has none."], "caution": "Some of these results are doubtful; see the notes after them.", "structure": {"cell": {"a": 6.699, "b": 35.842, "c": 6.687, "beta": 119.23}, "sites": [["K", "2a", 0, 0, 0], ["K", "4b", -0.0013, 0.1683, 0.0214], ["K", "4b", 0.0394, 0.4533, 0.4156], ["K", "4b", 0.041, 0.3607, 0.4316], ["K", "4b", 0.0556, 0.2666, 0.4256], ["K", "4b", 0.4405, 0.2256, 0.873], ["K", "4b", 0.4521, 0.1376, 0.8875], ["K", "4b", 0.4548, 0.0459, 0.8734], ["K", "4b", 0.4949, 0.4158, 0.2922], ["Fe", "2a", 0.9972, 0, 0.4901], ["Fe", "4b", 0.4966, 0.4107, 0.8029], ["Fe", "4b", 0.4959, 0.3212, 0.4993], ["O", "2a", 0.2669, 0, 0.4728], ["O", "2a", 0.73, 0, 0.206], ["O", "4b", -0.0008, 0.1286, 0.6126], ["O", "4b", 0.2262, 0.3151, 0.2172], ["O", "4b", 0.2282, 0.4074, 0.8219], ["O", "4b", 0.2629, 0.0926, 0.0876], ["O", "4b", 0.2644, 0.1866, 0.4796], ["O", "4b", 0.497, 0.457, 0.6585], ["O", "4b", 0.4959, 0.2869, 0.7132]], "relaxed_in": "r²SCAN+U (U = 2.5 eV on Fe)", "starting_structure": "a calculated one from the Materials Project", "slab": {"atoms": 114, "thickness_A": 17.5, "surface_cell": {"a": 6.7, "b": 18.23, "gamma": 79.4}}}, "values": {"mean_surface_energy_J_per_m2": null, "ionisation_energy_eV": null, "electron_affinity_eV": null}, "ground_state": {"method": "r²SCAN+U", "program": "dft", "energy_above_hull_meV_per_atom": 0, "magnetic_order": "ferrimagnetic", "kind_of_order_is_decided_in_this_method": false}, "notes_on_the_results": {"notes": ["As cut, the slab has an electric field inside, from a polar cut or from charge that passes between its sides, and it wasn't relaxed. Another termination of this face needn't have one. Such a field tilts a slab's levels, and makes its energy depend on its thickness. So its figures are unreliable, and none is given as a value.", "The remaining notes are on the crystal's structure and ground state.", "The magnetic order is undecided, since the lowest states are too close to rank with confidence."], "on_the_method": {"known_error": "None applies, since it gives no value."}}, "run_times": {"this_property": ["The learned potential PET-OMat, first guess at the structure, which DFT may not use (38 atoms): 17 s on 4 vCPUs (Intel Xeon).", "The learned potential PET-OMat, screening and relaxations of candidate slabs, 4 runs: from 1.8 min (at most 96 atoms, 1 face) to 9.8 min (at most 200 atoms, 10 faces) on 16 vCPUs (AMD EPYC), summing to 22 min.", "r²SCAN+U relaxation in a fixed cell, 9 runs (spin-polarised, cell with vacuum): from 52 s (38 atoms, 9 k-points, 5 steps) to 19 min (76 atoms, 12 k-points, 5 steps) on 16 vCPUs, summing to 75 min.", "r²SCAN+U relaxation in a fixed cell (114 atoms, 12 k-points, spin-polarised, cell with vacuum, 10 steps): 22 min on 32 vCPUs (Intel Xeon).", "r²SCAN+U single point, 19 runs (spin-polarised): from 33 s (38 atoms, 45 k-points) to 24 min (76 atoms, 27 k-points, cell with vacuum) on 16 vCPUs, summing to 2.4 h.", "r²SCAN+U single point (38 atoms, 4 k-points, spin-polarised, cell with vacuum): 70 s on 4 vCPUs (Intel Xeon).", "r²SCAN+U single point, 5 runs (114 atoms, 27 k-points, spin-polarised, cell with vacuum): 13 to 36 min each on 32 vCPUs (Intel Xeon), summing to 2.1 h.", "r²SCAN+U single point with band energies, 3 runs (spin-polarised): from 12 s (38 atoms, 9 k-points, bands at 1 k-point) to 14 min (114 atoms, 10 k-points, bands at 11 k-points, cell with vacuum) on 16 vCPUs, summing to 20 min.", "r²SCAN+U single point with band energies, 2 runs (114 atoms, 27 k-points, bands at 11 k-points, spin-polarised, cell with vacuum): 14 to 34 min each on 32 vCPUs (Intel Xeon).", "HSE06 single point with band energies (38 atoms, 9 k-points, bands at 4 k-points, spin-polarised): 93 s on 32 vCPUs (Intel Xeon).", "HSE06 single point (38 atoms, 4 k-points, spin-polarised, cell with vacuum): 43 s on 16 vCPUs (AMD EPYC).", "HSE06 single point, 2 runs (76 atoms, 6 k-points, spin-polarised, cell with vacuum): 11 to 19 min each on 32 vCPUs (Intel Xeon).", "Together these used 190 vCPU-hours.", "These runs were for 5 cuts of its faces together."]}}